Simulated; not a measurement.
{"formula": "Zr6VBi2", "space_group": "P-62m", "property": "magnetic ground state among collinear orders", "method": {"name": "r²SCAN", "program": "dft", "known_error": "On metals of V to Ni other than oxides and halides in our tests, it told rightly whether a magnet has a net moment or is an antiferromagnet in 82 of 96, made strong magnets' net moments 14% too large on average, and gave moments to 13 of 22 that have no magnetic order. Its competing phases and elements may have used any of our builds. Put on one zero, their energies agreed within 0.13 meV per atom in nine of ten, but about one magnetic run in fifty ended in another state."}, "notes": ["The moments are spins alone, and a site's is that within a sphere whose radius is about 0.4 of its atom's shortest bond.", "A label such as Zr1 counts that element's sites, in the structure's order.", "The values with spin–orbit coupling rest on a further run, with no atom moved and the spins started along c. All the others leave it out.", "Plain r²SCAN's moments in the antiferromagnetic metals that we tested were about right where the measured ones are large, but 1 to 2 μB too high where those are about 2 μB or less. Plain r²SCAN also gives moments, small or large, to many metals that have no magnetic order."], "caution": "Some of these results are doubtful; see the notes after them.", "values": {"magnetic_order": "antiferromagnetic", "kind_of_order_is_decided_in_this_method": true, "net_moment_μB_per_formula_unit": 0.0, "site_moments_μB": {"Zr1": [0.22, -0.22, 0.02, -0.02], "V": [1.3, -1.3]}, "with_spin_orbit": {"sizes_of_spin_moments_μB": {"Zr": {"from": 0.0, "to": 0.22}, "V": 1.28}}, "without_it_on_the_same_k_points": {"sizes_of_spin_moments_μB": {"Zr": {"from": 0.0, "to": 0.22}, "V": 1.29}}, "list_of_orders": [{"order": "parallel spins (1.0 μB on V)", "energy_meV_per_magnetic_atom": 0}, {"order": "spins opposed in all of the V–V pairs at 3.82 Å and none at 7.88 Å", "energy_meV_per_magnetic_atom": 2.5}, {"order": "the ground state's order (spins opposed in all of the V–V pairs at 3.82 Å and 2/3 at 7.88 Å)", "energy_meV_per_magnetic_atom": 3.3}, {"order": "spins opposed in none of the V–V pairs at 3.82 Å and 2/3 at 7.88 Å (0.9 μB on V)", "energy_meV_per_magnetic_atom": 9.0}]}, "structure": {"cell": {"a": 7.901, "c": 3.803}, "sites": [["Zr", "3f", 0.3918, 0, 0], ["Zr", "3g", 0.7601, 0, 0.5], ["V", "1a", 0, 0, 0], ["Bi", "2d", "1/3", "2/3", 0.5]], "relaxed_in": "r²SCAN", "starting_structure": "a calculated one from the Open Quantum Materials Database"}, "ground_state": {"method": "r²SCAN", "program": "dft", "energy_above_hull_meV_per_atom": 0}, "notes_on_the_results": {"notes": ["By their coarse meshes of k-points, the list's energies can be several meV off.", "Spins are opposed in all of the V–V pairs at 3.80 Å. The spins form alternating (101) layers, 3.3 Å apart.", "This is the lowest state found from five collinear starts. The list's distances and energies, per V, are from rougher runs with fewer k-points, on the structure relaxed from parallel spins. With the two compared states relaxed and with the full k-points, this state lies 16.3 meV per V below parallel spins. The list leaves out the state without moments, which lies at +32.", "In its magnetic order, a distortion strains the crystal by up to 0.8% and shifts atoms by up to 0.08 Å, which is averaged out in the structure that is given."]}}